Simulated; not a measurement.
{"material": "amorphous Si₈₅Y₁₅ oxide", "nominal_atomic_percent": {"O": 65.81, "Si": 29.06, "Y": 5.13}, "how_its_cells_were_made": "The learned potential PET-MAD-S 1.6 cooled 6 melts of about 100 atoms (starting temperature 4100 to 4500 K) at 91 to 99 K/ps, with its pressure corrected to DFT's, to 45% of their starting temperature, and then to 300 K in a few ps. VASP, in r²SCAN+rVV10 without spin, then relaxed each glass's atoms and volume at 0 K. Springs kept the hot anions from pairing. So fast a quench leaves more disorder than a real glass has, and the composition may really crystallise or unmix.", "cell": "Number 1 of 6. One cell's values scatter about the glass's.", "atoms_in_the_cell": {"O": 67, "Si": 29, "Y": 6}, "structure": {"method": "A learned potential's quench, last relaxed in r²SCAN+rVV10 by our DFT code.", "cubic_cell_side_angstrom": 11.443, "positions_angstrom": {"O": [[11.01, 2.24, 3.52], [2.57, 10.11, 11.29], [0.32, 4.87, 9.66], [6.1, 0.16, 0.27], [4.13, 6.48, 8.89], [10.1, 1.4, 9.56], [1.86, 4.44, 0.33], [4.58, 2.71, 11.01], [9.94, 4.51, 2.97], [2.44, 1.19, 0.47], [8.27, 2.51, 4.45], [3.7, 10.91, 7.27], [8.73, 3.64, 6.89], [8.07, 8.38, 9.33], [4.95, 3.77, 6.7], [10.47, 7.14, 9.14], [3.17, 11.11, 4.82], [3.13, 1.91, 6.2], [5.63, 1.63, 8.7], [2.6, 7.51, 10.8], [5.41, 8.93, 10.63], [8.31, 9.21, 3.09], [7.29, 8.04, 0.92], [3.78, 0.5, 9.82], [7.12, 0.22, 2.71], [10.7, 5.13, 0.55], [11.4, 5.62, 7.16], [0.4, 8.8, 0.21], [1.18, 0.61, 9.8], [10.11, 1.37, 5.93], [1.54, 9.18, 4.05], [3.39, 5.5, 2.12], [5.99, 6.37, 10.82], [4.92, 7.51, 1.51], [1.58, 6.93, 8.53], [0.49, 11.44, 4.79], [1.41, 6.59, 5.14], [2.32, 4.43, 6.57], [9.57, 0.1, 3.57], [6.43, 2.45, 1.68], [5.24, 8.76, 6.93], [10.32, 9.77, 9.76], [6.67, 6.34, 8.06], [3.23, 8.94, 8.71], [7.76, 1.31, 6.76], [5.44, 0.59, 5.73], [8.97, 1.58, 0.51], [1.05, 4.45, 2.76], [8.15, 4.63, 1.24], [2.95, 2.83, 2.33], [9.54, 9.14, 7.44], [9.46, 9.44, 0.83], [9.39, 6.98, 1.98], [7.62, 10.65, 5.11], [11.09, 11.42, 0.22], [2.38, 8.08, 1.75], [7.8, 2.93, 9.99], [3.26, 2.91, 8.6], [1.94, 0.2, 2.69], [0.12, 4.23, 5.13], [7.03, 10.56, 7.58], [3.56, 7.45, 3.88], [4.48, 0.71, 2.28], [0.08, 2.69, 11.26], [2.74, 8.56, 6.21], [7.99, 0.25, 9.73], [5.65, 4.42, 9.39]], "Si": [[9.51, 5.4, 1.62], [11.29, 3.87, 3.62], [0.37, 4.29, 11.16], [8.61, 8.39, 1.71], [0.2, 6.13, 8.66], [8.78, 2.4, 5.93], [3.58, 7.12, 2.29], [2.92, 7.46, 9.23], [11.35, 1.22, 10.62], [9.61, 8.49, 8.95], [4.33, 2.11, 9.55], [3.84, 0.49, 6.03], [2.3, 7.92, 4.81], [8.58, 1.6, 10.42], [3.47, 3.33, 7.02], [5.87, 7.81, 0.2], [2.99, 1.24, 1.97], [2.37, 4.27, 1.86], [10.69, 9.88, 11.37], [6.82, 0.04, 6.27], [10.68, 0.92, 4.44], [8.13, 10.75, 3.56], [3.78, 9.27, 7.22], [1.04, 5.25, 6.02], [2.01, 8.67, 0.3], [2.48, 0.16, 10.69], [5.63, 6.0, 9.22], [5.98, 0.88, 1.66], [1.79, 10.79, 4.06]], "Y": [[9.26, 11.27, 8.04], [6.74, 3.4, 7.86], [8.49, 2.59, 2.34], [7.25, 8.24, 7.3], [5.9, 10.88, 9.76], [6.32, 3.93, 11.41]]}}, "density": {"method": "The volume that VASP's r²SCAN+rVV10 gave after the learned potential's quench.", "known_error": "It was 4% from the measured density (root mean square) in 45 oxide glasses and dense films.", "g_per_cm3": 2.68}, "thermal_conductivity": {"method": "Calculated by the harmonic theory of Allen and Feldman, in r²SCAN+rVV10 without spin, by our plane-wave PAW DFT code. That relaxed the cell's atoms again at its volume, to 0.003 eV/Å, and found its force constants by perturbation theory, at 500 eV and Γ. They were interpolated to 4×4×4 wavevectors, with the long-ranged forces of the Born charges. A mode's diffusivity sums its couplings to the others by the heat flux, and we gave that sum's delta function a Gaussian's standard deviation of 1.4 meV, which is four spacings of the lower half of the modes. The modes have Bose–Einstein statistics, and the structure is frozen at every temperature. Anharmonicity, the long free paths of sound waves, any electrons' heat and a film's interfaces are left out.", "known_error": "It usually reads low, and it failed its check on films. For about 55 bulk oxide glasses at room temperature, it gave a median 0.8 of the measured value, and 0.65 to 1.1 for eight in ten. About a quarter of those were measured as diffusivities, which we multiplied by our own heat capacities. For 19 oxide and nitride films the median was 0.8 too, but that range was 0.5 to 1.6, and it predicted the changes between one laboratory's films no better than assuming none. In–Zn and In–Ga–Zn oxides read 0.45 to 0.75, and no oxide of Hf or Zr could be checked. Other temperatures are nearly unchecked, and the cold values can be much lower still, as Si₃N₄'s was at 100 K.", "at_300_k_w_per_m_k": 0.837, "along_x_y_and_z_at_300_k_w_per_m_k": [0.892, 0.918, 0.7], "by_temperature_w_per_m_k": {"100 K": 0.422, "150 K": 0.585, "200 K": 0.697, "250 K": 0.777, "300 K": 0.837, "400 K": 0.919, "500 K": 0.97, "600 K": 1.0}}, "dielectric_response": {"method": "Perturbation theory in r²SCAN+rVV10 by our DFT code, on a shifted 2×2×2 mesh, with the ions' part from the harmonic modes at Γ. One soft mode can dominate that part in a cell.", "known_error": "These weren't themselves checked against measurements. In 356 oxide cells both constants were a median 2% above those of a method in VASP, whose static constant erred by about 25% against measured oxides. That one was 1.6 to 1.8 times too high for five of nine films with much La or Zr, and only 0.4 to 0.6 of the four highest measured constants, those of Nb₂O₅, SrTa₂O₆, LaLuO₃ and a bismuth borate.", "electronic_dielectric_constant": 2.38, "static_dielectric_constant": 5.42, "mean_born_charges_e": {"O": -1.71, "Si": 3.26, "Y": 3.4}}, "run_times": ["r²SCAN+rVV10 relaxation, perturbation theory with a field and Allen–Feldman sums in our DFT code (102 atoms): 514 s on 16 vCPUs (AMD EPYC)."]}